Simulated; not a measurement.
{"series": "Selective deposition: a molecule's loss from a layer of Si(nBu)(OH)₃ [butyltrihydroxysilane] on amorphous SiO₂ with 4.1 OH per nm², by each co-reactant", "what_changes": "the co-reactant", "about": "These values are gathered from the members' own records, and the series may have further members that aren't given here. A pair of members is compared in the methods that have both. The methods disagree on it if two put it in opposite orders, each by more than any stated margin, and it's otherwise too close to tell if one is within that margin. Signs are counted likewise. A percentage is null where the mean size is within the margin. Agreement between methods doesn't show that they're right.", "quantities": [{"quantity": "the energy of the fastest reaction's top, from the reactants, in eV", "methods_and_checks": ["Each member is the first loss from one small, full layer, of a molecule from its better-held half (or of the nearest pairs, for a disulfide). A molecule's going back as it came is left out of the losses by heat. Which sorts were searched depends on what lies near those molecules, such as a proton of the face's, so a difference between members may be their packings' doing. A lower path, or another reaction altogether, may exist. Plane-wave PAW DFT on slabs in the DFT code. Learned potentials proposed the structures, r²SCAN+rVV10 converged them, and any other method is a single point on those. Energies have no zero-point terms. The fastest of the searched reactions is taken for each member, by transition-state theory at 250 °C and 10 Pa, so its sort can change along the series. No rate can exceed the gas's collisions with a site. A star marks what is bound to the surface, and an amorphous face is one small patch, whose sites may not be typical. A product can fall back until its by-product leaves, or until a further step uses it up, which is assumed to take a second. An H atom that splits off an arriving molecule on a metal is assumed not to return. This method's transition states missed our check against measurements: r²SCAN+rVV10 put 18 of 19, mostly of small molecules on silicon and metals, lower against the gas than experiments do, and was off by 0.38 eV on average (76% of their mean size, or 3.7 decades in a rate at 250 °C), and rev-vdW-DF2 by 0.30 eV (59%). A second check judged r²SCAN+rVV10's mean errors by pass marks that we fixed beforehand. Its measurements are mostly of small molecules, and its desorptions mostly of weakly bound ones, near 200 K. The 55 free-energy barriers to desorption from metals were 22% off, mostly too high, which passes, but is no better than guessing one value for all (rev-vdW-DF2 was 30% off, mostly too low, and misses). Without Au and Ag r²SCAN+rVV10's error is 32%, which would miss. The 31 on bare oxides and graphite were 18% off, which passes (rev-vdW-DF2 was 29% off, and misses). The 20 prefactors of desorption were 1.5 decades off, mostly too high, which only just passes, but is no better than guessing one value for all. The 16 free-energy barriers to a first reaction on metals were 26% off, mostly too low, which misses (rev-vdW-DF2 was 26% off, mostly too low, and misses). The 14 free-energy barriers to a layer's decomposition on metals were 51% off, mostly too high, which misses, and is no better than guessing one value for all (rev-vdW-DF2 was 50% off, and misses). The worst was four times too high, in a perfect layer that left its fragments no free site, and 3 more layers gave no value. The 10 chances that a precursor reacts at a collision were 4.2 decades off, too high in 8, which misses, and is no better than guessing one value for all (rev-vdW-DF2 was 4.0 decades off, too high in 8, and misses). About half of those references are our estimates from the dose that saturates a face, whereas the calculation is for its best site. The 12 chances that H₂ or CH₄ reacts at a collision with a metal were 1.6 decades off, too high in 12, which passes (rev-vdW-DF2 was 1.0 decades off, too high in 10, and passes). The 43 full layers' densities were 27% off, which misses. On metals the outcome was right for 42 of 43 molecules that react on heating, and 18 of 27 that leave whole, which misses. Another 5 of its slowest cases hadn't ended. No rate was checked for a precursor of Mo, Ru or Hf, on a native oxide, or for any precursor on a layer. These are calculated steps on ideal slabs, and no forecast of whether or where a film grows, even where the methods agree. A rule that we built on such steps called 22 of 50 published cases of selective deposition rightly (44%), where always saying “no selectivity” gets 25."], "members": [{"member": "H₂ [hydrogen]", "note": "C₄H₁₁O₂Si* + H₂ → C₄H₁₂O₂Si + H*.", "r²SCAN+rVV10": 2.55, "rev-vdW-DF2": 2.48, "optB88-vdW": 2.53, "HSE06-D3(BJ)": 2.54, "ωB97M-V": 2.65}, {"member": "H₂O [water]", "note": "C₄H₁₁O₂Si* + H₂O → C₄H₁₂O₃Si + H*. In r²SCAN+rVV10 its products lie 0.27 eV above that top, which can matter more to its rate.", "r²SCAN+rVV10": 0.86, "rev-vdW-DF2": 0.84, "optB88-vdW": 0.85, "HSE06-D3(BJ)": 0.96, "ωB97M-V": 0.99}], "agreement": {"margin": 0.03, "all methods": {"on_each_member's_sign": {"agree": 2, "disagree": 0}, "on_each_pair's_order": {"agree": 1, "disagree": 0}}, "rev-vdW-DF2 against r²SCAN+rVV10": {"on_each_member's_sign": {"agree": 2, "disagree": 0}, "on_each_pair's_order": {"agree": 1, "disagree": 0}, "mean_difference": -0.045, "mean_absolute_difference_as_percent_of_the_mean_size": 2.6, "mean_absolute_difference_in_changes_between_members_as_percent_of_their_mean_size": 3.0}, "optB88-vdW against r²SCAN+rVV10": {"on_each_member's_sign": {"agree": 2, "disagree": 0}, "on_each_pair's_order": {"agree": 1, "disagree": 0}, "mean_difference": -0.015, "mean_absolute_difference_as_percent_of_the_mean_size": 0.9, "mean_absolute_difference_in_changes_between_members_as_percent_of_their_mean_size": 0.6}, "HSE06-D3(BJ) against r²SCAN+rVV10": {"on_each_member's_sign": {"agree": 2, "disagree": 0}, "on_each_pair's_order": {"agree": 1, "disagree": 0}, "mean_difference": 0.045, "mean_absolute_difference_as_percent_of_the_mean_size": 3.2, "mean_absolute_difference_in_changes_between_members_as_percent_of_their_mean_size": 6.5}, "ωB97M-V against r²SCAN+rVV10": {"on_each_member's_sign": {"agree": 2, "disagree": 0}, "on_each_pair's_order": {"agree": 1, "disagree": 0}, "mean_difference": 0.115, "mean_absolute_difference_as_percent_of_the_mean_size": 6.7, "mean_absolute_difference_in_changes_between_members_as_percent_of_their_mean_size": 1.8}}}, {"quantity": "the fastest reaction's barrier from the bound molecule, in eV", "methods_and_checks": ["Each member is the first loss from one small, full layer, of a molecule from its better-held half (or of the nearest pairs, for a disulfide). A molecule's going back as it came is left out of the losses by heat. Which sorts were searched depends on what lies near those molecules, such as a proton of the face's, so a difference between members may be their packings' doing. A lower path, or another reaction altogether, may exist. Plane-wave PAW DFT on slabs in the DFT code. Learned potentials proposed the structures, r²SCAN+rVV10 converged them, and any other method is a single point on those. Energies have no zero-point terms. The fastest of the searched reactions is taken for each member, by transition-state theory at 250 °C and 10 Pa, so its sort can change along the series. No rate can exceed the gas's collisions with a site. A star marks what is bound to the surface, and an amorphous face is one small patch, whose sites may not be typical. A product can fall back until its by-product leaves, or until a further step uses it up, which is assumed to take a second. An H atom that splits off an arriving molecule on a metal is assumed not to return. This method's transition states missed our check against measurements: r²SCAN+rVV10 put 18 of 19, mostly of small molecules on silicon and metals, lower against the gas than experiments do, and was off by 0.38 eV on average (76% of their mean size, or 3.7 decades in a rate at 250 °C), and rev-vdW-DF2 by 0.30 eV (59%). A second check judged r²SCAN+rVV10's mean errors by pass marks that we fixed beforehand. Its measurements are mostly of small molecules, and its desorptions mostly of weakly bound ones, near 200 K. The 55 free-energy barriers to desorption from metals were 22% off, mostly too high, which passes, but is no better than guessing one value for all (rev-vdW-DF2 was 30% off, mostly too low, and misses). Without Au and Ag r²SCAN+rVV10's error is 32%, which would miss. The 31 on bare oxides and graphite were 18% off, which passes (rev-vdW-DF2 was 29% off, and misses). The 20 prefactors of desorption were 1.5 decades off, mostly too high, which only just passes, but is no better than guessing one value for all. The 16 free-energy barriers to a first reaction on metals were 26% off, mostly too low, which misses (rev-vdW-DF2 was 26% off, mostly too low, and misses). The 14 free-energy barriers to a layer's decomposition on metals were 51% off, mostly too high, which misses, and is no better than guessing one value for all (rev-vdW-DF2 was 50% off, and misses). The worst was four times too high, in a perfect layer that left its fragments no free site, and 3 more layers gave no value. The 10 chances that a precursor reacts at a collision were 4.2 decades off, too high in 8, which misses, and is no better than guessing one value for all (rev-vdW-DF2 was 4.0 decades off, too high in 8, and misses). About half of those references are our estimates from the dose that saturates a face, whereas the calculation is for its best site. The 12 chances that H₂ or CH₄ reacts at a collision with a metal were 1.6 decades off, too high in 12, which passes (rev-vdW-DF2 was 1.0 decades off, too high in 10, and passes). The 43 full layers' densities were 27% off, which misses. On metals the outcome was right for 42 of 43 molecules that react on heating, and 18 of 27 that leave whole, which misses. Another 5 of its slowest cases hadn't ended. No rate was checked for a precursor of Mo, Ru or Hf, on a native oxide, or for any precursor on a layer. These are calculated steps on ideal slabs, and no forecast of whether or where a film grows, even where the methods agree. A rule that we built on such steps called 22 of 50 published cases of selective deposition rightly (44%), where always saying “no selectivity” gets 25."], "members": [{"member": "H₂ [hydrogen]", "note": "C₄H₁₁O₂Si* + H₂ → C₄H₁₂O₂Si + H*.", "r²SCAN+rVV10": 2.62, "rev-vdW-DF2": 2.57, "optB88-vdW": 2.66, "HSE06-D3(BJ)": 2.64, "ωB97M-V": 2.75}, {"member": "H₂O [water]", "note": "C₄H₁₁O₂Si* + H₂O → C₄H₁₂O₃Si + H*. In r²SCAN+rVV10 its products lie 0.27 eV above that top, which can matter more to its rate.", "r²SCAN+rVV10": 1.68, "rev-vdW-DF2": 1.6, "optB88-vdW": 1.74, "HSE06-D3(BJ)": 1.71, "ωB97M-V": 1.78}], "agreement": {"margin": 0.03, "all methods": {"on_each_member's_sign": {"agree": 2, "disagree": 0}, "on_each_pair's_order": {"agree": 1, "disagree": 0}}, "rev-vdW-DF2 against r²SCAN+rVV10": {"on_each_member's_sign": {"agree": 2, "disagree": 0}, "on_each_pair's_order": {"agree": 1, "disagree": 0}, "mean_difference": -0.065, "mean_absolute_difference_as_percent_of_the_mean_size": 3.0, "mean_absolute_difference_in_changes_between_members_as_percent_of_their_mean_size": 3.2}, "optB88-vdW against r²SCAN+rVV10": {"on_each_member's_sign": {"agree": 2, "disagree": 0}, "on_each_pair's_order": {"agree": 1, "disagree": 0}, "mean_difference": 0.05, "mean_absolute_difference_as_percent_of_the_mean_size": 2.3, "mean_absolute_difference_in_changes_between_members_as_percent_of_their_mean_size": 2.1}, "HSE06-D3(BJ) against r²SCAN+rVV10": {"on_each_member's_sign": {"agree": 2, "disagree": 0}, "on_each_pair's_order": {"agree": 1, "disagree": 0}, "mean_difference": 0.025, "mean_absolute_difference_as_percent_of_the_mean_size": 1.2, "mean_absolute_difference_in_changes_between_members_as_percent_of_their_mean_size": 1.1}, "ωB97M-V against r²SCAN+rVV10": {"on_each_member's_sign": {"agree": 2, "disagree": 0}, "on_each_pair's_order": {"agree": 1, "disagree": 0}, "mean_difference": 0.115, "mean_absolute_difference_as_percent_of_the_mean_size": 5.3, "mean_absolute_difference_in_changes_between_members_as_percent_of_their_mean_size": 3.2}}}, {"quantity": "the fastest reaction's effective free-energy barrier G at 250 °C and 10 Pa, in eV, such that its rate for a site is (kT/h) exp(−G/kT)", "methods_and_checks": ["Each member is the first loss from one small, full layer, of a molecule from its better-held half (or of the nearest pairs, for a disulfide). A molecule's going back as it came is left out of the losses by heat. Which sorts were searched depends on what lies near those molecules, such as a proton of the face's, so a difference between members may be their packings' doing. A lower path, or another reaction altogether, may exist. Plane-wave PAW DFT on slabs in the DFT code. Learned potentials proposed the structures, r²SCAN+rVV10 converged them, and any other method is a single point on those. Energies have no zero-point terms. The fastest of the searched reactions is taken for each member, by transition-state theory at 250 °C and 10 Pa, so its sort can change along the series. No rate can exceed the gas's collisions with a site. A star marks what is bound to the surface, and an amorphous face is one small patch, whose sites may not be typical. A product can fall back until its by-product leaves, or until a further step uses it up, which is assumed to take a second. An H atom that splits off an arriving molecule on a metal is assumed not to return. This method's transition states missed our check against measurements: r²SCAN+rVV10 put 18 of 19, mostly of small molecules on silicon and metals, lower against the gas than experiments do, and was off by 0.38 eV on average (76% of their mean size, or 3.7 decades in a rate at 250 °C), and rev-vdW-DF2 by 0.30 eV (59%). A second check judged r²SCAN+rVV10's mean errors by pass marks that we fixed beforehand. Its measurements are mostly of small molecules, and its desorptions mostly of weakly bound ones, near 200 K. The 55 free-energy barriers to desorption from metals were 22% off, mostly too high, which passes, but is no better than guessing one value for all (rev-vdW-DF2 was 30% off, mostly too low, and misses). Without Au and Ag r²SCAN+rVV10's error is 32%, which would miss. The 31 on bare oxides and graphite were 18% off, which passes (rev-vdW-DF2 was 29% off, and misses). The 20 prefactors of desorption were 1.5 decades off, mostly too high, which only just passes, but is no better than guessing one value for all. The 16 free-energy barriers to a first reaction on metals were 26% off, mostly too low, which misses (rev-vdW-DF2 was 26% off, mostly too low, and misses). The 14 free-energy barriers to a layer's decomposition on metals were 51% off, mostly too high, which misses, and is no better than guessing one value for all (rev-vdW-DF2 was 50% off, and misses). The worst was four times too high, in a perfect layer that left its fragments no free site, and 3 more layers gave no value. The 10 chances that a precursor reacts at a collision were 4.2 decades off, too high in 8, which misses, and is no better than guessing one value for all (rev-vdW-DF2 was 4.0 decades off, too high in 8, and misses). About half of those references are our estimates from the dose that saturates a face, whereas the calculation is for its best site. The 12 chances that H₂ or CH₄ reacts at a collision with a metal were 1.6 decades off, too high in 12, which passes (rev-vdW-DF2 was 1.0 decades off, too high in 10, and passes). The 43 full layers' densities were 27% off, which misses. On metals the outcome was right for 42 of 43 molecules that react on heating, and 18 of 27 that leave whole, which misses. Another 5 of its slowest cases hadn't ended. No rate was checked for a precursor of Mo, Ru or Hf, on a native oxide, or for any precursor on a layer. These are calculated steps on ideal slabs, and no forecast of whether or where a film grows, even where the methods agree. A rule that we built on such steps called 22 of 50 published cases of selective deposition rightly (44%), where always saying “no selectivity” gets 25."], "members": [{"member": "H₂ [hydrogen]", "note": "C₄H₁₁O₂Si* + H₂ → C₄H₁₂O₂Si + H*. In r²SCAN+rVV10 that rate is 10^-22.4 s⁻¹.", "r²SCAN+rVV10": 3.68, "rev-vdW-DF2": 3.61, "optB88-vdW": 3.66, "HSE06-D3(BJ)": 3.66, "ωB97M-V": 3.78}, {"member": "H₂O [water]", "note": "C₄H₁₁O₂Si* + H₂O → C₄H₁₂O₃Si + H*. In r²SCAN+rVV10 its products lie 0.27 eV above that top, which can matter more to its rate. In r²SCAN+rVV10 that rate is 10^-8.8 s⁻¹.", "r²SCAN+rVV10": 2.27, "rev-vdW-DF2": 2.25, "optB88-vdW": 2.25, "HSE06-D3(BJ)": 2.37, "ωB97M-V": 2.39}], "agreement": {"margin": 0.05, "all methods": {"on_each_member's_sign": {"agree": 2, "disagree": 0}, "on_each_pair's_order": {"agree": 1, "disagree": 0}}, "rev-vdW-DF2 against r²SCAN+rVV10": {"on_each_member's_sign": {"agree": 2, "disagree": 0}, "on_each_pair's_order": {"agree": 1, "disagree": 0}, "mean_difference": -0.045, "mean_absolute_difference_as_percent_of_the_mean_size": 1.5, "mean_absolute_difference_in_changes_between_members_as_percent_of_their_mean_size": 3.5}, "optB88-vdW against r²SCAN+rVV10": {"on_each_member's_sign": {"agree": 2, "disagree": 0}, "on_each_pair's_order": {"agree": 1, "disagree": 0}, "mean_difference": -0.02, "mean_absolute_difference_as_percent_of_the_mean_size": 0.7, "mean_absolute_difference_in_changes_between_members_as_percent_of_their_mean_size": 0.0}, "HSE06-D3(BJ) against r²SCAN+rVV10": {"on_each_member's_sign": {"agree": 2, "disagree": 0}, "on_each_pair's_order": {"agree": 1, "disagree": 0}, "mean_difference": 0.04, "mean_absolute_difference_as_percent_of_the_mean_size": 2.0, "mean_absolute_difference_in_changes_between_members_as_percent_of_their_mean_size": 8.5}, "ωB97M-V against r²SCAN+rVV10": {"on_each_member's_sign": {"agree": 2, "disagree": 0}, "on_each_pair's_order": {"agree": 1, "disagree": 0}, "mean_difference": 0.11, "mean_absolute_difference_as_percent_of_the_mean_size": 3.7, "mean_absolute_difference_in_changes_between_members_as_percent_of_their_mean_size": 1.4}}}]}